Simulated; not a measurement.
{"formula": "Ba2ScUS6", "space_group": "P2_1/c", "property": "orbital make-up of the electronic states", "method": {"name": "r²SCAN+rVV10, with Löwdin's projections of the states", "program": "our DFT code", "known_error": "In our tests on 61 crystals, our DFT code and VASP agreed within 0.05 eV on a centre and 1 point on a share nine times in ten, but another choice of orbitals often changes a share by 10 to 60% of itself, and typically moves a centre by 0.1 eV, or by 0.3 for an early metal's d and 0.7 for a metal's p."}, "notes": ["Our DFT code projects the states on free atoms' orbitals, made orthogonal by Löwdin's method, and our own script averages over energy, so counts and shares are approximate.", "A shell's centre is the mean energy of the middle 80% of its filled states, over all its element's atoms, and its marks are the means around their 10% and 90% points. Its count includes its share of the bonds, so a formally empty shell has one too.", "Energies are from the valence-band top, and states are counted down to −12 eV, or −17 for Ba 5p, Sc 3d, U 6d and S 3p. A shell may have gaps between its marks, so its centre is a mean and needn't be a level. Weight in a distant band can pull a mark far out, and the centre too.", "In reality the 5f states of U are much changed by spin–orbit coupling and by correlation, which are left out, so their figures are only a rough guide.", "The shares of the highest filled and the lowest empty state are means over any states that are degenerate with them. Those within 0.3 eV can differ, since a flatter band nearby can outweigh that state.", "The rest of the states lies in shells that aren't named, such as most elements' outer s, or in no orbital, as between the atoms. Most metals' empty p shells aren't projected on, so their neighbours' counts and shares take in part of that weight.", "The empty d shell of Ba is projected on for the shares, and not for the counts.", "The d shells of Ba, Sc and U are wide enough to take in part of the neighbours' states, so their weight in the filled states can be too high.", "These states are calculated without spin–orbit coupling, which would split Ba 5p.", "The remaining notes are on the crystal's structure and ground state.", "A partly filled 5f shell has several states in r²SCAN, and a calculation can end in one that is up to 0.1 eV per atom above the lowest, with another gap and another ranking of the magnetic orders.", "The ground state's moments on uranium are the spins alone, without the orbital moments that spin–orbit coupling brings. The real moments on uranium, and their order, may be quite different, or they may vanish.", "r²SCAN puts the filled 5f levels of uranium too high and the empty ones too low, so the real gap may be much wider than r²SCAN's.", "With spin–orbit coupling a gap in r²SCAN+rVV10 is usually too narrow, so it needn't be nearer the real one than the gap without.", "r²SCAN+rVV10 can choose the wrong magnetic order, or give one to a crystal that really has none."], "caution": "The crystal's structure or ground state is in some doubt; see the notes after the results.", "structure": {"cell": {"a": 7.094, "b": 7.187, "c": 12.328, "beta": 125.01}, "sites": [["Ba", "4e", 0.2386, 0.0478, 0.7493], ["Sc", "2a", 0, 0, 0], ["U", "2d", 0.5, 0, 0.5], ["S", "4e", 0.1726, 0.2117, 0.4643], ["S", "4e", 0.2523, 0.7086, 0.4644], ["S", "4e", 0.3161, 0.0075, 0.248]], "relaxed_in": "r²SCAN+rVV10", "starting_structure": "a calculated one from the Alexandria database"}, "values": {"filled_shells": {"Ba 5p": {"electrons_per_atom": 6.0, "centre_eV": -12.18, "lower_mark_eV": -12.8, "upper_mark_eV": -11.1}, "Sc 3d": {"electrons_per_atom": 1.6, "centre_eV": null, "lower_mark_eV": null, "upper_mark_eV": -1.5}, "U 6d": {"electrons_per_atom": 2.8, "centre_eV": null, "lower_mark_eV": null, "upper_mark_eV": -1.8}, "U 5f": {"electrons_per_atom": 2.8, "centre_eV": -0.93, "lower_mark_eV": -2.3, "upper_mark_eV": 0.0}, "S 3p": {"electrons_per_atom": 4.8, "centre_eV": -1.98, "lower_mark_eV": -3.4, "upper_mark_eV": -0.7}}, "shares_within_0.3_eV_of_the_valence_band_top_percent": {"U 5f": 99, "S 3p": 1}, "shares_within_0.3_eV_of_the_conduction_band_bottom_percent": {"U 5f": 69, "S 3p": 14, "Sc 3d": 9, "Ba 5d": 2, "U 6d": 1, "the rest": 4}, "shares_of_the_highest_filled_state_percent": {"U 5f": 99, "S 3p": 1}, "shares_of_the_lowest_empty_state_percent": {"U 5f": 73, "S 3p": 10, "Sc 3d": 9, "Ba 5d": 3, "the rest": 5}}, "ground_state": {"method": "r²SCAN+rVV10", "program": "our DFT code", "energy_above_hull_meV_per_atom": 0, "magnetic_order": "antiferromagnetic"}, "notes_on_the_results": {"notes": ["Part of Sc 3d lies far down, among the s bands, which pull its lower mark down to −9.2 eV, and can pull its centre too, which comes out at −2.87 eV, so neither is given as a value.", "Part of U 6d lies far down, among the s bands, which pull its lower mark down to −12.1 eV, and can pull its centre too, which comes out at −4.58 eV, so neither is given as a value.", "The highest energy at which Ba 5p holds most of the states is −11.96 eV, with no empty range between that and the next filled states.", "The remaining notes are on the crystal's structure and ground state.", "The ground state's band edges weren't searched for again with spin–orbit coupling, so its gap with that may be too wide."]}, "run_times": {"this_property": ["Our DFT code, r²SCAN+rVV10 single point with density of states, 2 runs (40 atoms, 36 k-points, 200-point k-mesh for the density of states, spin-polarised): 10 to 11 min each on 16 vCPUs.", "Of these, the runs added for the analysis of the shells (methods run: r²SCAN+rVV10) used 2.8 vCPU-hours.", "Of these, the runs added for the analysis of the band edges (methods run: r²SCAN+rVV10) used 2.9 vCPU-hours.", "A calculation may also rest on runs that weren't added for it."]}}